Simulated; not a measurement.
{"material": "amorphous Y₀.₈Ta₀.₂O₁.₇ on SiGe₃", "family": "amorphous insulators on silicon, germanium and other cubic channels", "design": {"channel": "SiGe3", "host": "Y", "guest": "Ta", "share": 0.2, "nitrogen": 0}, "what": "one periodic stack of amorphous Y₀.₈Ta₀.₂O₁.₇ and SiGe₃(001), with two interfaces", "formula": "Ta9Y35Ge64O91Si24", "method": "A stack is periodic, with two abrupt interfaces on SiGe₃(001), and has no native oxide, interlayer, hydrogen or fixed charge. The insulator has just enough extra anions to take the electrons of the faces' cut bonds. The channel is an unstrained, ordered cell of eight atoms, and not a random alloy. The insulator was melted and quenched between the faces by the learned potential PET-MAD, with every mass set to 25 u, under restraints that keep the channel whole, its back bonds free of anions, the anions apart and the film unpolarised. Then r²SCAN relaxed it for up to about eight steps at one k-point, with the channel's inner planes held, and lined up the two sides by the potentials at their atoms. The insulator's edges are medians over 6 cells of the glass alone, which PET-MAD quenched and r²SCAN relaxed. They are from PBE0 with 1/ε∞ of exact exchange, in one snapshot of PET-MAD's zero-point and 300 K vibrations. The channel's edges are HSE06's at r²SCAN's lattice, with the valence edge raised as spin–orbit coupling raises r²SCAN's. The code is our DFT code, but for the channel's lattice and spin–orbit shift and the glass's ε∞, which are VASP's.", "check_against_measurements": {"summary": "This method failed its check, against internal photoemission from one group on 12 channels and photoemission from seven groups on silicon. Between channels, a change in the insulator's conduction edge over the channel's valence edge was 0.68 eV off (root mean square), where 0.5 was allowed and predicting no change gives 0.70. A change of insulator was 0.69 eV off for electrons, against 0.64, and 0.87 for holes, against 0.92. Without silica, both were about twice as far off as predicting no change. Against internal photoemission, the conduction edges of insulators other than silica lay 0.5 eV too low on silicon, on average, and 0.5 eV too high on germanium. Barriers for holes were 0.7 eV too high on average, and Al₂O₃'s and HfO₂'s on silicon 0.9 to 2.3 eV too high. Nine of the alloy channels weren't compared, SiGe among them. The channel's gap, which the barrier for electrons subtracts, is unchecked, as are the density, the permittivity and the bonds.", "properties": {}}, "caveats": ["The potential feels no long-range field, and it sets where the ions near the interface end up, and so the interface's dipole. Melting eight pairs again in r²SCAN moved their mean barriers by up to 0.7 eV, and the standard errors leave that out.", "A stack has a gap if r²SCAN gives it over 0.3 eV at its one k-point. The others are averaged in, and the mean is unsound if they are the majority.", "By our own rule, a cell is partly crystallised if its cations' strongest Bragg peak is over half a perfect crystal's. Glassy ones have 0.15 to 0.4 of it, and some lie between.", "The hybrid's gaps of these glasses can miss those of real films by about 2 eV either way. Silica's is 9.9 eV against a measured 8.9 (Afanas'ev and Stesmans, 2000)."], "this_stack": {"electron_barrier_ev": 2.119, "hole_barrier_ev": 2.902, "r2scan_gap_at_one_k_point_ev": 1.01}, "mean_of_all_stacks": {"electron_barrier_ev": 2.164, "hole_barrier_ev": 2.856, "percent_with_a_gap": 90.0}, "partly_crystallised": false, "strongest_bragg_peak_of_the_cations": 0.202, "mean_atom_of_the_channel_faces": {"bonds_to_insulator_anions": 2.062, "bonds_to_insulator_cations": 0.0, "bonds_along_the_face": 0.0, "share_with_under_four_bonds": 0.0}, "largest_force_left_ev_angstrom": 0.086, "quench_ps": 14.1, "structure_from_learned_potential": {"lattice_angstrom": [[11.229, 0.0, 0.0], [0.0, 11.229, 0.0], [0.0, 0.0, 31.409]], "sites_fractional": [["Ge", 0.9809, 0.9872, 0.4453], ["Ge", 0.2585, 0.2681, 0.4424], ["Ge", 0.0228, 0.4962, 0.4462], ["Ge", 0.2886, 0.7681, 0.4535], ["Ge", 0.4978, 0.0229, 0.4505], ["Ge", 0.7325, 0.2174, 0.4592], ["Ge", 0.4774, 0.4791, 0.454], ["Ge", 0.7546, 0.7671, 0.4432], ["Ge", 0.3731, 0.1274, 0.3995], ["Ge", 0.3777, 0.6208, 0.4043], ["Ge", 0.8692, 0.1313, 0.4029], ["Ge", 0.8771, 0.6175, 0.4044], ["Si", 0.1331, 0.3824, 0.3967], ["Si", 0.1354, 0.8736, 0.4077], ["Si", 0.6298, 0.3704, 0.411], ["Si", 0.6166, 0.8875, 0.4021], ["Si", 0.2472, 0.9971, 0.3592], ["Si", 0.2549, 0.5054, 0.3566], ["Si", 0.7482, 0.0006, 0.3584], ["Si", 0.7473, 0.4947, 0.3616], ["Ge", 0.0011, 0.252, 0.3582], ["Ge", 0.0037, 0.7515, 0.361], ["Ge", 0.5061, 0.2561, 0.3597], ["Ge", 0.5027, 0.7515, 0.3591], ["Ge", 0.1264, 0.1236, 0.3128], ["Ge", 0.3736, 0.3764, 0.3128], ["Ge", 0.1264, 0.6236, 0.3128], ["Ge", 0.3736, 0.8764, 0.3128], ["Ge", 0.6264, 0.1236, 0.3128], ["Ge", 0.8736, 0.3764, 0.3128], ["Ge", 0.6264, 0.6236, 0.3128], ["Ge", 0.8736, 0.8764, 0.3128], ["Ge", 0.0014, 0.9986, 0.2671], ["Ge", 0.2486, 0.2514, 0.2671], ["Ge", 0.0014, 0.4986, 0.2671], ["Ge", 0.2486, 0.7514, 0.2671], ["Ge", 0.5014, 0.9986, 0.2671], ["Ge", 0.7486, 0.2514, 0.2671], ["Ge", 0.5014, 0.4986, 0.2671], ["Ge", 0.7486, 0.7514, 0.2671], ["Ge", 0.3736, 0.1236, 0.2225], ["Ge", 0.3736, 0.6236, 0.2225], ["Ge", 0.8736, 0.1236, 0.2225], ["Ge", 0.8736, 0.6236, 0.2225], ["Si", 0.1264, 0.3764, 0.2224], ["Si", 0.1264, 0.8764, 0.2224], ["Si", 0.6264, 0.3764, 0.2224], ["Si", 0.6264, 0.8764, 0.2224], ["Si", 0.2486, 0.9986, 0.1788], ["Si", 0.2486, 0.4986, 0.1788], ["Si", 0.7486, 0.9986, 0.1788], ["Si", 0.7486, 0.4986, 0.1788], ["Ge", 0.0014, 0.2514, 0.1788], ["Ge", 0.0014, 0.7514, 0.1788], ["Ge", 0.5014, 0.2514, 0.1788], ["Ge", 0.5014, 0.7514, 0.1788], ["Ge", 0.1264, 0.1236, 0.1341], ["Ge", 0.3736, 0.3764, 0.1341], ["Ge", 0.1264, 0.6236, 0.1341], ["Ge", 0.3736, 0.8764, 0.1341], ["Ge", 0.6264, 0.1236, 0.1341], ["Ge", 0.8736, 0.3764, 0.1341], ["Ge", 0.6264, 0.6236, 0.1341], ["Ge", 0.8736, 0.8764, 0.1341], ["Ge", 0.0015, 0.9983, 0.0864], ["Ge", 0.252, 0.2503, 0.0887], ["Ge", 0.0042, 0.4982, 0.0892], ["Ge", 0.2473, 0.7525, 0.0864], ["Ge", 0.499, 0.0017, 0.0872], ["Ge", 0.7443, 0.2528, 0.0863], ["Ge", 0.5035, 0.4961, 0.0892], ["Ge", 0.7447, 0.7555, 0.0902], ["Ge", 0.3743, 0.126, 0.0416], ["Ge", 0.3689, 0.611, 0.0461], ["Ge", 0.86, 0.1169, 0.0423], ["Ge", 0.8736, 0.6266, 0.0496], ["Si", 0.1321, 0.3792, 0.0455], ["Si", 0.137, 0.8852, 0.0392], ["Si", 0.6272, 0.3843, 0.041], ["Si", 0.62, 0.8743, 0.0442], ["Si", 0.2282, 0.0431, 0.994], ["Si", 0.2731, 0.4748, 0.9993], ["Si", 0.7606, 0.9658, 0.9988], ["Si", 0.7363, 0.5355, 0.0038], ["Ge", 0.0072, 0.2415, 0.0075], ["Ge", 0.9828, 0.7661, 0.005], ["Ge", 0.4858, 0.2684, 0.9964], ["Ge", 0.5022, 0.7285, 0.0031], ["O", 0.1101, 0.1213, 0.0008], ["O", 0.2321, 0.3093, 0.7398], ["O", 0.1309, 0.5743, 0.8779], ["O", 0.8212, 0.7904, 0.8951], ["Y", 0.6059, 0.6655, 0.549], ["Ta", 0.6465, 0.0866, 0.9044], ["Ta", 0.8787, 0.6634, 0.7338], ["Y", 0.1819, 0.0316, 0.6111], ["O", 0.5681, 0.2169, 0.8615], ["O", 0.187, 0.8927, 0.563], ["O", 0.0654, 0.0659, 0.6761], ["Y", 0.4492, 0.1947, 0.6357], ["Y", 0.3358, 0.701, 0.6607], ["O", 0.8325, 0.1513, 0.7093], ["O", 0.214, 0.5538, 0.9621], ["O", 0.4559, 0.597, 0.5949], ["Y", 0.4032, 0.9553, 0.7074], ["Y", 0.9105, 0.4247, 0.8174], ["O", 0.2618, 0.909, 0.6596], ["O", 0.977, 0.7875, 0.7217], ["O", 0.62, 0.5501, 0.8997], ["O", 0.4832, 0.5824, 0.6909], ["O", 0.9345, 0.5351, 0.6954], ["O", 0.8685, 0.8759, 0.4561], ["O", 0.6754, 0.1924, 0.7705], ["Y", 0.1284, 0.9061, 0.7157], ["O", 0.011, 0.7196, 0.9511], ["O", 0.6898, 0.9925, 0.9543], ["O", 0.4616, 0.638, 0.777], ["O", 0.0933, 0.3519, 0.8165], ["Ta", 0.1763, 0.9279, 0.8446], ["O", 0.0796, 0.1725, 0.5791], ["O", 0.2553, 0.0741, 0.7335], ["O", 0.4896, 0.0157, 0.8962], ["O", 0.3189, 0.8022, 0.8458], ["O", 0.9589, 0.0112, 0.923], ["O", 0.0488, 0.145, 0.7583], ["O", 0.3734, 0.3593, 0.4705], ["O", 0.1467, 0.348, 0.8994], ["Y", 0.3621, 0.2394, 0.5345], ["O", 0.2963, 0.7968, 0.7271], ["O", 0.4002, 0.8833, 0.4637], ["Ta", 0.8864, 0.164, 0.7699], ["O", 0.8506, 0.2325, 0.626], ["O", 0.7459, 0.6671, 0.6948], ["O", 0.0201, 0.8784, 0.6243], ["O", 0.1531, 0.8739, 0.7895], ["Y", 0.5389, 0.4682, 0.6369], ["O", 0.1117, 0.0866, 0.8532], ["O", 0.9368, 0.3962, 0.477], ["O", 0.9807, 0.2971, 0.9568], ["O", 0.9699, 0.77, 0.5394], ["Y", 0.2121, 0.1873, 0.7993], ["O", 0.7518, 0.5238, 0.5623], ["O", 0.9959, 0.6131, 0.5979], ["O", 0.4962, 0.3849, 0.7899], ["Y", 0.4872, 0.9159, 0.833], ["O", 0.8125, 0.4896, 0.9637], ["O", 0.2347, 0.5124, 0.7929], ["O", 0.7709, 0.2002, 0.9105], ["O", 0.2636, 0.3863, 0.5699], ["O", 0.7287, 0.439, 0.6442], ["Y", 0.6446, 0.7274, 0.9172], ["O", 0.8778, 0.2174, 0.8279], ["O", 0.4554, 0.7473, 0.949], ["O", 0.7728, 0.9935, 0.585], ["Y", 0.3131, 0.5689, 0.5491], ["Y", 0.9312, 0.5539, 0.5325], ["Ta", 0.1611, 0.193, 0.7002], ["O", 0.5421, 0.9161, 0.7621], ["Ta", 0.2177, 0.4372, 0.8513], ["O", 0.5276, 0.2193, 0.9441], ["O", 0.2504, 0.2036, 0.6505], ["O", 0.8616, 0.8651, 0.9874], ["Y", 0.8005, 0.8562, 0.8241], ["O", 0.2879, 0.7309, 0.5081], ["O", 0.1917, 0.2226, 0.4912], ["Y", 0.0962, 0.4647, 0.7365], ["Y", 0.8349, 0.9052, 0.5287], ["O", 0.8847, 0.3387, 0.7552], ["O", 0.4525, 0.3431, 0.6793], ["O", 0.276, 0.0543, 0.9466], ["O", 0.4889, 0.5428, 0.5055], ["O", 0.5027, 0.8157, 0.6734], ["O", 0.9609, 0.3806, 0.5633], ["O", 0.9897, 0.8752, 0.8484], ["Y", 0.8227, 0.6081, 0.6309], ["Y", 0.8823, 0.0437, 0.64], ["O", 0.4337, 0.083, 0.4994], ["O", 0.6423, 0.6419, 0.9886], ["Y", 0.998, 0.2316, 0.5161], ["Ta", 0.0811, 0.7706, 0.5851], ["Y", 0.9787, 0.2016, 0.8921], ["O", 0.6927, 0.9937, 0.8586], ["O", 0.0929, 0.5733, 0.4882], ["Y", 0.0316, 0.4853, 0.9318], ["O", 0.826, 0.0032, 0.7777], ["Ta", 0.6156, 0.2922, 0.8113], ["Y", 0.5341, 0.5667, 0.8363], ["O", 0.7855, 0.2375, 0.5123], ["O", 0.1541, 0.8465, 0.9007], ["Y", 0.6817, 0.0282, 0.724], ["O", 0.9042, 0.4142, 0.8862], ["O", 0.7571, 0.934, 0.6736], ["O", 0.9726, 0.037, 0.4995], ["O", 0.5376, 0.0663, 0.6749], ["Y", 0.2799, 0.6846, 0.9074], ["O", 0.724, 0.7464, 0.4989], ["O", 0.3194, 0.0353, 0.8345], ["O", 0.9683, 0.5774, 0.7777], ["Y", 0.1029, 0.3426, 0.607], ["Y", 0.2756, 0.699, 0.784], ["Y", 0.8518, 0.3372, 0.6841], ["O", 0.7603, 0.7182, 0.7759], ["Y", 0.7507, 0.3267, 0.5766], ["Y", 0.3625, 0.1616, 0.8971], ["O", 0.3177, 0.2939, 0.8454], ["Y", 0.7276, 0.3933, 0.9097], ["O", 0.5452, 0.3038, 0.5897], ["O", 0.7157, 0.7384, 0.6011], ["O", 0.361, 0.541, 0.868], ["Y", 0.5822, 0.7197, 0.7279], ["Y", 0.3885, 0.455, 0.7318], ["O", 0.3675, 0.3746, 0.9822], ["O", 0.2209, 0.676, 0.6012], ["Ta", 0.9742, 0.8556, 0.909], ["O", 0.5902, 0.7583, 0.8518], ["O", 0.3547, 0.0917, 0.5818], ["O", 0.5183, 0.8428, 0.5644], ["O", 0.705, 0.4221, 0.8317], ["O", 0.2374, 0.5641, 0.7067], ["O", 0.0563, 0.3239, 0.6816], ["Y", 0.6259, 0.8946, 0.6217], ["O", 0.6468, 0.0844, 0.4659], ["Y", 0.3694, 0.9186, 0.5348]]}, "structure_after_r2scan": {"lattice_angstrom": [[11.229, 0.0, 0.0], [0.0, 11.229, 0.0], [0.0, 0.0, 31.409]], "sites_fractional": [["Ge", 0.9815, 0.9851, 0.4423], ["Ge", 0.2594, 0.2623, 0.4408], ["Ge", 0.0317, 0.4908, 0.4483], ["Ge", 0.2885, 0.7689, 0.4488], ["Ge", 0.4998, 0.0197, 0.4475], ["Ge", 0.7362, 0.2142, 0.4555], ["Ge", 0.4744, 0.4738, 0.4496], ["Ge", 0.7558, 0.7627, 0.4411], ["Ge", 0.3747, 0.1249, 0.3984], ["Ge", 0.3766, 0.6184, 0.4018], ["Ge", 0.8729, 0.1304, 0.4008], ["Ge", 0.8834, 0.6144, 0.406], ["Si", 0.1362, 0.3813, 0.3966], ["Si", 0.1354, 0.873, 0.4058], ["Si", 0.6314, 0.369, 0.4102], ["Si", 0.6179, 0.8828, 0.4015], ["Si", 0.248, 0.9972, 0.3579], ["Si", 0.2537, 0.5046, 0.3551], ["Si", 0.7481, 0.9993, 0.3577], ["Si", 0.7505, 0.4949, 0.3616], ["Ge", 0.0028, 0.2537, 0.3572], ["Ge", 0.0032, 0.7506, 0.3603], ["Ge", 0.5058, 0.2564, 0.3588], ["Ge", 0.5029, 0.7506, 0.3578], ["Ge", 0.1264, 0.1236, 0.3128], ["Ge", 0.3736, 0.3764, 0.3128], ["Ge", 0.1264, 0.6236, 0.3128], ["Ge", 0.3736, 0.8764, 0.3128], ["Ge", 0.6264, 0.1236, 0.3128], ["Ge", 0.8736, 0.3764, 0.3128], ["Ge", 0.6264, 0.6236, 0.3128], ["Ge", 0.8736, 0.8764, 0.3128], ["Ge", 0.0014, 0.9986, 0.2671], ["Ge", 0.2486, 0.2514, 0.2671], ["Ge", 0.0014, 0.4986, 0.2671], ["Ge", 0.2486, 0.7514, 0.2671], ["Ge", 0.5014, 0.9986, 0.2671], ["Ge", 0.7486, 0.2514, 0.2671], ["Ge", 0.5014, 0.4986, 0.2671], ["Ge", 0.7486, 0.7514, 0.2671], ["Ge", 0.3736, 0.1236, 0.2225], ["Ge", 0.3736, 0.6236, 0.2225], ["Ge", 0.8736, 0.1236, 0.2225], ["Ge", 0.8736, 0.6236, 0.2225], ["Si", 0.1264, 0.3764, 0.2224], ["Si", 0.1264, 0.8764, 0.2224], ["Si", 0.6264, 0.3764, 0.2224], ["Si", 0.6264, 0.8764, 0.2224], ["Si", 0.2486, 0.9986, 0.1788], ["Si", 0.2486, 0.4986, 0.1788], ["Si", 0.7486, 0.9986, 0.1788], ["Si", 0.7486, 0.4986, 0.1788], ["Ge", 0.0014, 0.2514, 0.1788], ["Ge", 0.0014, 0.7514, 0.1788], ["Ge", 0.5014, 0.2514, 0.1788], ["Ge", 0.5014, 0.7514, 0.1788], ["Ge", 0.1264, 0.1236, 0.1341], ["Ge", 0.3736, 0.3764, 0.1341], ["Ge", 0.1264, 0.6236, 0.1341], ["Ge", 0.3736, 0.8764, 0.1341], ["Ge", 0.6264, 0.1236, 0.1341], ["Ge", 0.8736, 0.3764, 0.1341], ["Ge", 0.6264, 0.6236, 0.1341], ["Ge", 0.8736, 0.8764, 0.1341], ["Ge", 0.0, 0.9988, 0.086], ["Ge", 0.2508, 0.2507, 0.0881], ["Ge", 0.0038, 0.498, 0.0892], ["Ge", 0.2458, 0.7534, 0.0861], ["Ge", 0.4983, 0.0016, 0.0867], ["Ge", 0.7443, 0.2515, 0.086], ["Ge", 0.5023, 0.4964, 0.0883], ["Ge", 0.7437, 0.755, 0.0898], ["Ge", 0.3708, 0.1242, 0.0401], ["Ge", 0.3643, 0.6099, 0.0447], ["Ge", 0.8588, 0.1151, 0.0407], ["Ge", 0.8711, 0.6243, 0.0486], ["Si", 0.1278, 0.3771, 0.044], ["Si", 0.1325, 0.885, 0.0376], ["Si", 0.626, 0.382, 0.0394], ["Si", 0.6178, 0.8721, 0.0427], ["Si", 0.2234, 0.0436, 0.9921], ["Si", 0.2687, 0.4717, 0.9975], ["Si", 0.7595, 0.9622, 0.9974], ["Si", 0.7343, 0.5347, 0.0022], ["Ge", 0.003, 0.2408, 0.0051], ["Ge", 0.9792, 0.7635, 0.0042], ["Ge", 0.4819, 0.2673, 0.9947], ["Ge", 0.4994, 0.7252, 0.0015], ["O", 0.1063, 0.1252, 0.9928], ["O", 0.2212, 0.2969, 0.7364], ["O", 0.1237, 0.571, 0.8746], ["O", 0.8131, 0.782, 0.8942], ["Y", 0.5916, 0.6541, 0.5448], ["Ta", 0.6361, 0.0791, 0.9031], ["Ta", 0.8666, 0.6497, 0.7323], ["Y", 0.1728, 0.0214, 0.6088], ["O", 0.5453, 0.198, 0.8578], ["O", 0.1825, 0.8875, 0.5591], ["O", 0.0538, 0.0504, 0.6736], ["Y", 0.4437, 0.1874, 0.6339], ["Y", 0.3135, 0.687, 0.6569], ["O", 0.8192, 0.1319, 0.7064], ["O", 0.2095, 0.5456, 0.9587], ["O", 0.4357, 0.5831, 0.5869], ["Y", 0.3869, 0.9411, 0.7055], ["Y", 0.8962, 0.4107, 0.8141], ["O", 0.243, 0.8916, 0.658], ["O", 0.9628, 0.7732, 0.7163], ["O", 0.6097, 0.5396, 0.8966], ["O", 0.4669, 0.5763, 0.686], ["O", 0.9223, 0.5212, 0.6924], ["O", 0.8662, 0.8765, 0.4512], ["O", 0.666, 0.1774, 0.7695], ["Y", 0.115, 0.8919, 0.7156], ["O", 0.0073, 0.7137, 0.9504], ["O", 0.6877, 0.9933, 0.9533], ["O", 0.4539, 0.6236, 0.773], ["O", 0.0836, 0.3484, 0.8116], ["Ta", 0.1672, 0.9221, 0.8441], ["O", 0.0744, 0.1661, 0.5775], ["O", 0.2416, 0.0602, 0.7319], ["O", 0.4806, 0.0063, 0.8964], ["O", 0.3118, 0.7999, 0.8457], ["O", 0.9502, 0.008, 0.9209], ["O", 0.0362, 0.1363, 0.755], ["O", 0.3757, 0.3523, 0.4674], ["O", 0.132, 0.3446, 0.8948], ["Y", 0.3724, 0.2354, 0.5341], ["O", 0.2772, 0.7757, 0.7255], ["O", 0.3948, 0.8859, 0.459], ["Ta", 0.8735, 0.151, 0.7676], ["O", 0.8242, 0.2053, 0.6224], ["O", 0.7295, 0.6395, 0.6957], ["O", 0.0057, 0.8782, 0.616], ["O", 0.1444, 0.8658, 0.7891], ["Y", 0.5317, 0.4731, 0.6313], ["O", 0.1026, 0.0815, 0.8511], ["O", 0.9367, 0.3919, 0.4761], ["O", 0.9657, 0.2964, 0.9547], ["O", 0.967, 0.7642, 0.5307], ["Y", 0.2004, 0.1796, 0.7972], ["O", 0.7407, 0.5124, 0.5555], ["O", 0.9735, 0.6202, 0.5943], ["O", 0.4841, 0.3688, 0.7847], ["Y", 0.4801, 0.9114, 0.8328], ["O", 0.8079, 0.4953, 0.9603], ["O", 0.2229, 0.5073, 0.7869], ["O", 0.7585, 0.196, 0.9042], ["O", 0.2576, 0.3749, 0.5656], ["O", 0.7215, 0.422, 0.6384], ["Y", 0.6355, 0.7163, 0.915], ["O", 0.8756, 0.2064, 0.8251], ["O", 0.4508, 0.7385, 0.9472], ["O", 0.7631, 0.9558, 0.584], ["Y", 0.2919, 0.5602, 0.5408], ["Y", 0.9201, 0.5446, 0.5313], ["Ta", 0.1486, 0.1778, 0.6981], ["O", 0.5239, 0.9038, 0.7599], ["Ta", 0.2051, 0.4333, 0.8467], ["O", 0.5231, 0.218, 0.9419], ["O", 0.2435, 0.1896, 0.6493], ["O", 0.8606, 0.8633, 0.9837], ["Y", 0.7928, 0.8461, 0.8235], ["O", 0.2849, 0.7311, 0.503], ["O", 0.1902, 0.2167, 0.4885], ["Y", 0.085, 0.4527, 0.7318], ["Y", 0.8322, 0.9054, 0.5237], ["O", 0.8659, 0.324, 0.7515], ["O", 0.4489, 0.3411, 0.6733], ["O", 0.2751, 0.0481, 0.945], ["O", 0.4802, 0.5412, 0.4999], ["O", 0.4811, 0.8047, 0.6705], ["O", 0.9541, 0.3747, 0.565], ["O", 0.9816, 0.8676, 0.8484], ["Y", 0.8118, 0.5927, 0.6313], ["Y", 0.8659, 0.0209, 0.6395], ["O", 0.4419, 0.0788, 0.4974], ["O", 0.6379, 0.6381, 0.9867], ["Y", 0.9997, 0.2278, 0.5155], ["Ta", 0.0695, 0.767, 0.5786], ["Y", 0.9695, 0.1957, 0.8906], ["O", 0.6813, 0.9835, 0.8575], ["O", 0.1062, 0.5495, 0.4937], ["Y", 0.0225, 0.4819, 0.929], ["O", 0.8157, 0.9895, 0.7759], ["Ta", 0.5992, 0.2775, 0.8091], ["Y", 0.5288, 0.5573, 0.8327], ["O", 0.7861, 0.2286, 0.5093], ["O", 0.1453, 0.8419, 0.8998], ["Y", 0.6662, 0.0137, 0.7228], ["O", 0.8938, 0.4109, 0.883], ["O", 0.7366, 0.9103, 0.6731], ["O", 0.9722, 0.0347, 0.4963], ["O", 0.5213, 0.0563, 0.6751], ["Y", 0.2724, 0.6789, 0.9056], ["O", 0.7207, 0.7463, 0.4966], ["O", 0.3111, 0.0309, 0.833], ["O", 0.9562, 0.5624, 0.7746], ["Y", 0.1062, 0.3339, 0.6057], ["Y", 0.2726, 0.6917, 0.786], ["Y", 0.8392, 0.3162, 0.6797], ["O", 0.7524, 0.7105, 0.7746], ["Y", 0.7412, 0.3154, 0.5735], ["Y", 0.3556, 0.1557, 0.8946], ["O", 0.3053, 0.2911, 0.8429], ["Y", 0.7208, 0.3883, 0.9098], ["O", 0.5323, 0.2925, 0.5829], ["O", 0.6616, 0.6881, 0.6096], ["O", 0.3497, 0.5415, 0.861], ["Y", 0.5675, 0.7096, 0.724], ["Y", 0.3763, 0.4455, 0.7264], ["O", 0.3649, 0.3737, 0.9798], ["O", 0.2033, 0.6655, 0.5943], ["Ta", 0.9644, 0.8505, 0.9094], ["O", 0.5805, 0.7485, 0.8494], ["O", 0.3496, 0.084, 0.5794], ["O", 0.5147, 0.8343, 0.5589], ["O", 0.6905, 0.4053, 0.8297], ["O", 0.2224, 0.5365, 0.695], ["O", 0.0427, 0.3068, 0.6779], ["Y", 0.6091, 0.869, 0.6198], ["O", 0.6526, 0.0795, 0.4586], ["Y", 0.3658, 0.9164, 0.5313]]}, "definitions": "The barrier for holes is the channel's valence edge less the insulator's, and that for electrons is the insulator's conduction edge less the channel's. By our own rule, the glass's valence edge passes over one filled level for every 20 anions, which in oxides usually puts it 0.2 to 0.7 eV under the highest, and with nitrogen can put it further. Its conduction edge passes over up to as many empty levels that are spread over fewer than ten atoms.", "run_times": ["r²SCAN and HSE06 on the channel's crystal in our DFT code (8 atoms): 227 s on 16 vCPUs (AMD EPYC).", "melt, quench and vibrations of the glass with PET-MAD, 6 runs (97 atoms): 1,615 to 3,636 s each on 4 vCPUs (AMD EPYC).", "r²SCAN relaxation of the glass in our DFT code, 6 runs (97 atoms): 122 to 611 s each on 16 vCPUs (AMD EPYC, Intel Xeon).", "levels of the glass in our DFT code, once with HSE06 and twice with dielectric-dependent PBE0, 6 runs (97 atoms): 213 to 469 s each on 16 vCPUs (AMD EPYC, Intel Xeon).", "melt and quench of the insulator on the channel with PET-MAD, 10 runs (223 atoms): 535 to 1,712 s each on 16 vCPUs (AMD EPYC, Intel Xeon).", "r²SCAN relaxation of the stack in our DFT code, 10 runs (223 atoms): 202 to 506 s each on 16 vCPUs (AMD EPYC, Intel Xeon)."]}